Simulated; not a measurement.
{"formula": "PtTeSe4", "space_group": "C2/m", "property": "point defect", "of": {"defect": "Al on Te's site"}, "method": {"name": "HSE06 supercell at one k-point, with the atoms held where r²SCAN+rVV10 left them after a search in PBEsol, and corrected for its size", "program": "VASP 6.6.1, with our DFT code for the band gap and the permittivities, and pydefect 0.10.1 for the correction"}, "notes": ["This method can miss carriers that trap themselves on low-spin Co in its oxides, so it may miss one on Pt here, and a shallow level may in truth be deep.", "Only the nearest neighbours are listed, so longer bonds may be left out.", "A shallow level's depth isn't the hybrid's own, since the model takes its mass and permittivity from the study in r²SCAN.", "The remaining notes are on the crystal's structure and ground state.", "Without spin–orbit coupling, a narrow gap in r²SCAN+rVV10 of a compound of Sb, Te, Hg or Tl can be too wide as well as too narrow."], "caution": "Some of these results are doubtful; see the notes after them.", "structure": {"cell": {"a": 12.075, "b": 3.797, "c": 6.588, "beta": 101.02}, "sites": [["Pt", "2a", 0, 0, 0], ["Te", "2d", 0, 0.5, 0.5], ["Se", "4i", 0.1329, 0, 0.3474], ["Se", "4i", 0.3791, 0, 0.0923]], "relaxed_in": "r²SCAN+rVV10", "starting_structure": "a calculated one from the Open Quantum Materials Database"}, "values": {"host_band_gap_eV": 0.43, "stable_charges": [0, -1], "transition_levels": [{"charges": "0/-1", "above_valence_band_eV": 0.0, "below_conduction_band_eV": 0.43, "kind": "shallow acceptor"}]}, "ground_state": {"method": "r²SCAN+rVV10", "program": "our DFT code", "energy_above_hull_meV_per_atom": 63, "magnetic_order": "none"}, "notes_on_the_results": {"notes": ["Charges from +1 to −3 were calculated, in a supercell of 48 atoms whose images lie 10.1 Å apart. There, at one mean-value k-point, away from Γ, VASP relaxed 14 defect structures with PBEsol, and then, with r²SCAN+rVV10, the best at each charge that the defect held. A relaxation stops, often at its first step in the second functional, once it is predicted to gain under 4 meV more in the first or 8 meV in the second, and that gain is counted. One that runs out of steps may have up to 50 meV left. The size correction (after Kumagai and Oba) uses a static permittivity of 13 to 63 by axis, from our DFT code's perturbation theory with r²SCAN. That functional gives this crystal a direct gap of only 0.40 eV, so the permittivity is a rough one, from a coarse k-mesh that avoids the points of high symmetry.", "VASP then ran HSE06 on two of the defect's structures and on the perfect cell, with the atoms held. Those are the states that were stable in r²SCAN or might become so, and the hybrid hasn't tested any other charge. The valence-band top is the perfect cell's highest level, moved by r²SCAN's step from its k-point to the true top, and the gap of 0.4 eV is HSE06's by our DFT code. These values leave out spin–orbit coupling, which widens the ground state's gap by 0.02 eV.", "As the Fermi level rises through the gap, the defect's charge goes from 0 to −1. (0/−1) is shallow: no deeper state of its hole was found, and a hydrogen-like model with a calculated band mass of 0.43 free-electron masses binds it by under 0.01 eV. No positive state was found to be stable in the gap.", "Counting from the valence-band top, the study from r²SCAN+rVV10's energies, in the same gap, has (0/−1) shallow, under 0.01 eV from the valence-band top by a hydrogen-like model.", "At a charge of −1, it has 6 Se at 2.57 to 2.60 Å, where Te had 6 Se at 2.80 Å.", "The remaining notes are on the crystal's structure and ground state.", "The crystal's relaxation began in space group P-1 with 6 atoms in the primitive cell, and ended within 0.03 Å of the higher symmetry of space group C2/m."], "on_the_method": {"known_error": "Only two deep acceptors' levels were checked, which were 0.06 and 0.13 eV deeper than measured."}}, "run_times": {"this_property": ["Our DFT code, r²SCAN single point, 2 runs (6 atoms): 6 s (72 k-points) and 15 s (288 k-points) on 4 vCPUs (AMD EPYC).", "Our DFT code, r²SCAN single point with band energies (6 atoms, 160 k-points, bands at 390 k-points): 10 s on 16 vCPUs (AMD EPYC).", "Our DFT code, r²SCAN single point with band energies, 2 runs (6 atoms, 160 k-points): 14 s (bands at 91 k-points) and 14 s (bands at 90 k-points) on 4 vCPUs (AMD EPYC).", "Our DFT code, HSE06 single point with band energies, 3 runs (6 atoms, 112 k-points): from 3.0 min (bands at 9 k-points) to 4.0 min (bands at 14 k-points) on 16 vCPUs (AMD EPYC), summing to 10 min.", "Our DFT code, HSE06 single point (6 atoms, 112 k-points): 87 s on 16 vCPUs (AMD EPYC).", "Our DFT code, r²SCAN single point with band energies (6 atoms, 128 k-points, bands at 4 k-points): 10 s on 4 vCPUs (AMD EPYC).", "Our DFT code, r²SCAN DFPT permittivity and Born charges with their ground state (6 atoms, 72 k-points): 91 s on 16 vCPUs (AMD EPYC).", "Our DFT code, r²SCAN DFPT Γ-point phonons with their ground state (6 atoms, 72 k-points): 4.5 min on 16 vCPUs (AMD EPYC).", "pydefect, finite-size charge corrections, 15 runs: 2 to 3 s each on 4 vCPUs, summing to 34 s.", "Its runs, timed or not, include those on the perfect crystal, and the semilocal search for the defect's structures."]}}